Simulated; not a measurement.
{"molecule": "FeCl(CO)3", "what": "How tricarbonylchloroiron ionises, takes up an electron and breaks into ions, in the gas", "formula": "C3ClFeO3", "ligands": {"CO": "carbonyl"}, "about": "Each species is calculated as one molecule in vacuum, in its lowest form found. Molecules are chosen to fill series, and some have never been made.", "series": ["The ions of MCl(CO)3, in the gas", "The ions of Fe(CO)3X, in the gas", "The ions of FeClₙ(CO)3, in the gas", "The ions of FeCl(CO)ₙ, in the gas", "Ions by the loss of Cl from MCl(CO)3, in the gas", "Ions by the loss of X from Fe(CO)3X, in the gas", "Ions by the loss of Cl from FeCl(CO)ₙ, in the gas", "Ions by the loss of CO from MCl(CO)3, in the gas", "Ions by the loss of CO from Fe(CO)3X, in the gas", "Ions by the loss of CO from FeClₙ(CO)3, in the gas", "Ions by the loss of CO from FeCl(CO)ₙ, in the gas"], "method": {"program": "PySCF 2.15.1, with density fitting. Our own code converges most of its orbitals, by direct minimisation, moves the atoms, and does some of its sums in a faster order.", "structures": "Relaxed in ωB97X-D3(BJ) and def2-TZVP (def2-SVP on C and H past 12 atoms), with core potentials beyond Kr, and with diffuse s and p functions for an anion. Differences of its forces gave the harmonic vibrations. Hirshfeld's charges and spins rest on spherical, spin-restricted Hartree–Fock atoms in their ground configurations, with fractional fillings.", "search": "A neutral's shapes, conformers and spins were searched with the learned potential OrbMol-v2, and then with DFT. Each ion was relaxed in its likely spins, first in def2-SVP, from the neutral's structure, from forms that the potential proposed and, with up to 8 atoms, from stretched and bent ones. It's the lowest form that any start reached, even if its bonds changed. Other isomers weren't searched for, and may lie lower.", "energies": "Differences of single points on those structures, with all electrons and scalar relativity (X2C), in x2c-TZVPPall with diffuse s, p and d functions (on H, x2c-TZVPall with a diffuse s). Each electronic state is the lowest found in ωB97X-D3(BJ), and the other methods start from it. Open shells are unrestricted, and so is a singlet where that was found to lower it. The main method is ωB97M-V, whose VV10 term is added after convergence, and B2GP-PLYP is a double hybrid. Each species has the spin that is lowest in ωB97M-V, unless all three other functionals put another lower. PBE0, and r²SCAN more so, tend to spread a hole or an extra electron too widely, which makes such ions too stable. An anion counts only if it holds its electron, in ωB97M-V and at its own structure, since the energy of one that doesn't depends on the basis.", "CCSD(T)": "On BHandHLYP's determinant of the same state, in x2c-QZVPPall with diffuse s to f functions (on H, x2c-TZVPPall with diffuse s and p). The empty orbitals are cut to the natural ones with fillings over about 10⁻⁴, and MP2 adds the rest. The valence is correlated, with the outer core of groups 1 to 12 and the filled d shell of groups 13 and 14. It isn't extrapolated to a complete basis.", "shared_terms": "Every method's value includes the same spin–orbit shift, from two-component X2C with Boettger's screening, in a split-valence basis, with 30% exact and 70% non-collinear Slater exchange, whose spin part is scaled where a transition metal's spin would otherwise change. In tests that scaling itself lowered a state by up to 0.14 eV (2% of an ionisation energy), and which states had it isn't recorded. The shift can also miss much of a degenerate level's lowering, which matters most in small radicals of heavy metals. Adiabatic values and thresholds are for 0 K, with the same unscaled zero-point energies. Vertical ones have none. An affinity is positive where the anion lies below the neutral.", "neutrals_whose_search_was_refined_in_PBE0-D3(BJ)_in_dft": ["Fe(CO)3", "FeCl(CO)2", "CO"]}, "checks_against_measurements": ["On 24 measured vertical ionisation energies of transition metals' compounds (d⁰ and d¹⁰ halides and oxides, metallocenes and two carbonyls), ωB97M-V is off by a mean of 0.22 eV (2.3%), which passes the limit of 5% that was set beforehand, as do its trends. It had no case like this one, so this counts as unchecked.", "On 23 measured adiabatic ionisation energies of transition metals' compounds (small oxides, carbonyls, Cp compounds and three monofluorides), ωB97M-V is off by a mean of 0.22 eV (2.9%), which passes the limit of 5% that was set beforehand, as do its trends. It had no case like this one, so this counts as unchecked.", "On 36 measured adiabatic electron affinities of transition metals' compounds (mostly oxides and carbonyls, with only two halides), ωB97M-V is off by a mean of 0.20 eV (9.8%), which passes the limit of 12% that was set beforehand, as do its trends. It had no case like this one, so this counts as unchecked.", "On 14 measured vertical detachment energies (two thirds of them of metal halides' closed-shell anions), ωB97M-V is off by a mean of 0.13 eV (2.7%), but that is too few to judge. It gave no value for 1 more. Its mean signed error is -2.0%, and its largest is 0.22 eV. Its differences between related molecules are 17% off, and 5 of the 5 that are clearly not zero have the right sign. The other methods' mean errors are PBE0-D3(BJ) 11.1% on 14, r²SCAN-D4 15.0% on 14, B2GP-PLYP-D3(BJ) 5.4% on 14, CCSD(T) 1.2% on 14.", "On 16 measured thresholds of dissociative ionisation (of halomethanes, three hydrides and three carbonyls), ωB97M-V is off by a mean of 0.25 eV (2.1%), which passes the limit of 3% that was set beforehand, as do its trends. It had no case like this one, so this counts as unchecked.", "Vertical affinities and the other thresholds have no check of their own."], "check_of_the_search": "120 of these molecules, of up to 25 atoms, were drawn at random and calculated again from other starts, with twice the search. Of 63 main-group ones, 59 kept their ionisation energies and adiabatic affinity within 0.05 eV (about 0.5% of an ionisation energy), and in 1 a value changed by over 0.2 eV or only one search found the ion. Of 57 with a transition metal, 54 kept their ionisation energies and adiabatic affinity within 0.05 eV (about 0.5% of an ionisation energy), and in none a value changed by over 0.2 eV or only one search found the ion.", "check_in_a_second_code": "Psi4 1.11 repeated ωB97M-V's single points for 56 small molecules drawn at random, from its own first guess and with no search for the electronic state. Of 99 adiabatic ionisation energies and affinities, 88 agree within 0.02 eV (about 0.2% of an ionisation energy, or 1% of an affinity), and 9 differ by over 0.1 eV. In 8 of those Psi4's total energies are the higher, as they would be if it stopped in a higher state. The median difference is 0.3 meV. ", "doubts": ["Some of these results are doubtful; see the notes after them."], "ionisation": {"vertical_ionisation_energy": {"eV": {"ωB97M-V": 8.44, "PBE0-D3(BJ)": 8.51, "r²SCAN-D4": 8.8, "B2GP-PLYP-D3(BJ)": 9.14, "CCSD(T)": 8.64}, "agreement": "They agree on its sign, and span 0.70 eV (8% of ωB97M-V's).", "of_which_eV": {"spin–orbit": 0.0}}, "adiabatic_ionisation_energy": {"eV": {"ωB97M-V": 7.4, "PBE0-D3(BJ)": 7.73, "r²SCAN-D4": 8.54, "B2GP-PLYP-D3(BJ)": 8.29, "CCSD(T)": 7.79}, "agreement": "They agree on its sign, and span 1.14 eV (15% of ωB97M-V's).", "of_which_eV": {"zero-point": -0.09, "spin–orbit": 0.0}}, "the_ion's_relaxation_from_the_neutral's_structure_in_ωB97M-V_eV": -0.95, "the_orbital_that_is_emptied_in_ωB97M-V": {"percent_on": {"Fe 3d": 76, "C 2p": 9, "O 2p": 8, "Cl 3p": 6}, "rms_radius_Å": 1.3, "without_that_electron_it_is_a": "triplet"}}, "attachment": {"vertical_electron_affinity": {"eV": {"ωB97M-V": 1.25, "PBE0-D3(BJ)": 1.37, "r²SCAN-D4": 1.64, "B2GP-PLYP-D3(BJ)": 0.79, "CCSD(T)": 1.49}, "agreement": "They agree on its sign, and span 0.85 eV (68% of ωB97M-V's).", "of_which_eV": {"spin–orbit": 0.0}}, "adiabatic_electron_affinity": {"eV": {"ωB97M-V": 2.5, "PBE0-D3(BJ)": 2.75, "r²SCAN-D4": 3.02, "B2GP-PLYP-D3(BJ)": 1.98, "CCSD(T)": 2.75}, "agreement": "They agree on its sign, and span 1.04 eV (42% of ωB97M-V's).", "of_which_eV": {"zero-point": 0.05, "spin–orbit": 0.0}}, "anion's_vertical_detachment_energy": {"eV": {"ωB97M-V": 2.99, "PBE0-D3(BJ)": 3.26, "r²SCAN-D4": 3.32, "B2GP-PLYP-D3(BJ)": 2.65, "CCSD(T)": 3.09}, "agreement": "They agree on its sign, and span 0.67 eV (22% of ωB97M-V's).", "of_which_eV": {"spin–orbit": -0.02}}, "the_ion's_relaxation_from_the_neutral's_structure_in_ωB97M-V_eV": -1.2, "the_extra_electron's_orbital_in_the_relaxed_anion_in_ωB97M-V": {"percent_on": {"Fe 3d": 68, "C 2s": 10, "C 2p": 8, "Cl 3p": 7}, "rms_radius_Å": 1.4, "without_that_electron_it_is_a": "doublet"}}, "breaking": {"a_threshold_is": "The least energy that an electron has to bring, for two parts at rest in their lowest forms. An ion can appear later than that, since no barrier or rate of breaking is calculated, and attachment happens only at the molecule's resonances, which aren't calculated either. A negative threshold means that the step gives out energy. To break a bond into neutrals or an ion pair, an electron usually has to excite the molecule first, which can take several eV more than the energy given. Only the breaks that are listed were calculated, and another, such as one within a ligand or the loss of H2 or HX, may need less.", "breaks": [{"parts": [{"species": "Fe(CO)3", "name": "tricarbonyliron", "spins": {"Fe(CO)3": "triplet", "Fe(CO)3⁺": "quartet", "Fe(CO)3⁻": "doublet"}, "in_ωB97M-V_eV": {"adiabatic ionisation energy": 6.62, "adiabatic electron affinity": 1.36}}, {"species": "Cl", "name": "chlorine atom", "spins": {"Cl": "doublet", "Cl⁺": "triplet", "Cl⁻": "singlet"}, "in_ωB97M-V_eV": {"adiabatic ionisation energy": 12.99, "adiabatic electron affinity": 3.59}}], "thresholds": [{"bond dissociation energy at 0 K": "FeCl(CO)3 → Fe(CO)3 + Cl", "eV": {"ωB97M-V": 3.65, "PBE0-D3(BJ)": 3.46, "r²SCAN-D4": 3.45, "B2GP-PLYP-D3(BJ)": 3.55, "CCSD(T)": 3.6}, "agreement": "They agree on its sign, and span 0.20 eV (5% of ωB97M-V's).", "of_which_eV": {"zero-point": -0.08, "spin–orbit": -0.04}}, {"dissociative ionisation": "e⁻ + FeCl(CO)3 → Fe(CO)3⁺ + Cl + 2 e⁻", "eV": {"ωB97M-V": 10.28, "PBE0-D3(BJ)": 10.51, "r²SCAN-D4": 11.28, "B2GP-PLYP-D3(BJ)": 10.86, "CCSD(T)": 10.76}, "agreement": "They agree on its sign, and span 1.00 eV (10% of ωB97M-V's).", "of_which_eV": {"zero-point": -0.11, "spin–orbit": -0.04}, "dissociation_energy_of_FeCl(CO)3⁺_into_these_in_ωB97M-V_eV": 2.87}, {"dissociative ionisation": "e⁻ + FeCl(CO)3 → Fe(CO)3 + Cl⁺ + 2 e⁻", "eV": {"ωB97M-V": 16.64, "PBE0-D3(BJ)": 16.44, "r²SCAN-D4": 16.48, "B2GP-PLYP-D3(BJ)": 16.44, "CCSD(T)": 16.5}, "agreement": "They agree on its sign, and span 0.20 eV (1% of ωB97M-V's).", "of_which_eV": {"zero-point": -0.08, "spin–orbit": -0.01}, "dissociation_energy_of_FeCl(CO)3⁺_into_these_in_ωB97M-V_eV": 9.24}, {"dissociative attachment": "e⁻ + FeCl(CO)3 → Fe(CO)3⁻ + Cl", "eV": {"ωB97M-V": 2.3, "PBE0-D3(BJ)": 1.89, "r²SCAN-D4": 1.53, "B2GP-PLYP-D3(BJ)": 2.07, "CCSD(T)": 1.85}, "agreement": "They agree on its sign, and span 0.77 eV (33% of ωB97M-V's).", "of_which_eV": {"zero-point": -0.08, "spin–orbit": -0.04}, "dissociation_energy_of_FeCl(CO)3⁻_into_these_in_ωB97M-V_eV": 4.79}, {"dissociative attachment": "e⁻ + FeCl(CO)3 → Fe(CO)3 + Cl⁻", "eV": {"ωB97M-V": 0.07, "PBE0-D3(BJ)": -0.06, "r²SCAN-D4": -0.12, "B2GP-PLYP-D3(BJ)": 0.04, "CCSD(T)": 0.08}, "agreement": "They disagree on its sign, and span 0.20 eV (286% of ωB97M-V's).", "of_which_eV": {"zero-point": -0.08, "spin–orbit": 0.0}, "dissociation_energy_of_FeCl(CO)3⁻_into_these_in_ωB97M-V_eV": 2.56}, {"ion pair": "e⁻ + FeCl(CO)3 → Fe(CO)3⁺ + Cl⁻ + e⁻", "eV": {"ωB97M-V": 6.69, "PBE0-D3(BJ)": 6.99, "r²SCAN-D4": 7.71, "B2GP-PLYP-D3(BJ)": 7.35, "CCSD(T)": 7.24}, "agreement": "They agree on its sign, and span 1.02 eV (15% of ωB97M-V's).", "of_which_eV": {"zero-point": -0.11, "spin–orbit": 0.0}}]}, {"parts": [{"species": "FeCl(CO)2", "name": "dicarbonylchloroiron", "spins": {"FeCl(CO)2": "quartet", "FeCl(CO)2⁺": "quintet", "FeCl(CO)2⁻": "triplet"}, "in_ωB97M-V_eV": {"adiabatic ionisation energy": 7.7, "adiabatic electron affinity": 1.81}}, {"species": "CO", "name": "carbon monoxide", "spins": {"CO": "singlet", "CO⁺": "doublet"}, "in_ωB97M-V_eV": {"adiabatic ionisation energy": 14.21}, "notes": ["No form of CO⁻ was found that holds its electron and lies less than 1 eV above CO, in ωB97X-D3(BJ) and without zero-point energy."]}], "thresholds": [{"bond dissociation energy at 0 K": "FeCl(CO)3 → FeCl(CO)2 + CO", "eV": {"ωB97M-V": 0.5, "PBE0-D3(BJ)": 0.74, "r²SCAN-D4": 1.26, "B2GP-PLYP-D3(BJ)": 1.45, "CCSD(T)": 0.97}, "agreement": "They agree on its sign, and span 0.95 eV (190% of ωB97M-V's).", "of_which_eV": {"zero-point": -0.15, "spin–orbit": 0.0}}, {"dissociative ionisation": "e⁻ + FeCl(CO)3 → FeCl(CO)2⁺ + CO + 2 e⁻", "eV": {"ωB97M-V": 8.2, "PBE0-D3(BJ)": 8.61, "r²SCAN-D4": 9.52, "B2GP-PLYP-D3(BJ)": 9.14, "CCSD(T)": 8.67}, "agreement": "They agree on its sign, and span 1.32 eV (16% of ωB97M-V's).", "of_which_eV": {"zero-point": -0.14, "spin–orbit": 0.0}, "dissociation_energy_of_FeCl(CO)3⁺_into_these_in_ωB97M-V_eV": 0.8}, {"dissociative ionisation": "e⁻ + FeCl(CO)3 → FeCl(CO)2 + CO⁺ + 2 e⁻", "eV": {"ωB97M-V": 14.72, "PBE0-D3(BJ)": 14.71, "r²SCAN-D4": 15.09, "B2GP-PLYP-D3(BJ)": 15.48, "CCSD(T)": 14.97}, "agreement": "They agree on its sign, and span 0.77 eV (5% of ωB97M-V's).", "of_which_eV": {"zero-point": -0.15, "spin–orbit": 0.0}, "dissociation_energy_of_FeCl(CO)3⁺_into_these_in_ωB97M-V_eV": 7.31}, {"dissociative attachment": "e⁻ + FeCl(CO)3 → FeCl(CO)2⁻ + CO", "eV": {"ωB97M-V": -1.31, "PBE0-D3(BJ)": -1.32, "r²SCAN-D4": -1.27, "B2GP-PLYP-D3(BJ)": -0.47, "CCSD(T)": -1.25}, "agreement": "They agree on its sign, and span 0.85 eV (65% of ωB97M-V's).", "of_which_eV": {"zero-point": -0.14, "spin–orbit": 0.0}, "dissociation_energy_of_FeCl(CO)3⁻_into_these_in_ωB97M-V_eV": 1.19}, {"ion pair": "e⁻ + FeCl(CO)3 → FeCl(CO)2⁻ + CO⁺ + e⁻", "eV": {"ωB97M-V": 12.9, "PBE0-D3(BJ)": 12.66, "r²SCAN-D4": 12.56, "B2GP-PLYP-D3(BJ)": 13.55, "CCSD(T)": 12.75}, "agreement": "They agree on its sign, and span 0.99 eV (8% of ωB97M-V's).", "of_which_eV": {"zero-point": -0.14, "spin–orbit": 0.0}}]}], "notes": ["In ωB97M-V the lowest dissociative ionisation here is e⁻ + FeCl(CO)3 → FeCl(CO)2⁺ + CO + 2 e⁻, at 8.20 eV. It's the lowest in the other methods too.", "In ωB97M-V the lowest dissociative attachment here is e⁻ + FeCl(CO)3 → FeCl(CO)2⁻ + CO, at -1.31 eV. It's the lowest in the other methods too."]}, "structures": [{"species": "FeCl(CO)3", "spin": "doublet", "⟨S²⟩_in_ωB97M-V": 0.78, "spins_relaxed": ["doublet", "quartet"], "electronic_energies_of_other_low_spins_over_this_one_eV": {"quartet": {"ωB97M-V": -0.09, "PBE0-D3(BJ)": 0.0, "r²SCAN-D4": 0.27, "B2GP-PLYP-D3(BJ)": 0.43}}, "starts_relaxed": {"by the learned potential": 34, "by DFT": 11}, "in_ωB97X-D3(BJ)": {"parts": [{"part": "Fe", "count": 1, "Hirshfeld_charge_e": 0.1, "Hirshfeld_spin": 1.12}, {"part": "Cl", "count": 1, "distances_Å": {"Fe–Cl": 2.227}, "Hirshfeld_charge_e": -0.28, "Hirshfeld_spin": -0.01}, {"part": "CO", "count": 2, "distances_Å": {"Fe–C": 1.871}, "Hirshfeld_charge_e": 0.09, "Hirshfeld_spin": -0.02}, {"part": "CO", "count": 1, "distances_Å": {"Fe–C": 1.792}, "Hirshfeld_charge_e": 0.0, "Hirshfeld_spin": -0.07}], "angles_degrees": {"C–Fe–C": [94, 173], "C–Fe–Cl": [86, 180]}, "zero_point_energy_eV": 0.718, "harmonic_wavenumbers_cm⁻¹": "51 90 92 92 116 332 345 374 396 429 435 497 535 609 619 2137 2189 2246", "atoms_Å": "Fe 0.000 0.000 0.000; Cl -1.037 0.311 -1.946; C 1.212 -1.060 -0.952; O 1.920 -1.691 -1.563; C -1.325 1.092 0.743; O -2.141 1.754 1.153; C 0.835 -0.248 1.566; O 1.365 -0.403 2.562"}}, {"species": "FeCl(CO)3⁺", "spin": "quintet", "⟨S²⟩_in_ωB97M-V": 6.02, "spins_relaxed": ["singlet", "triplet", "quintet"], "electronic_energies_of_other_low_spins_over_this_one_eV": {"triplet": {"ωB97M-V": 0.49, "PBE0-D3(BJ)": 0.39, "r²SCAN-D4": 0.09, "B2GP-PLYP-D3(BJ)": 0.54}}, "starts_relaxed": {"by the learned potential": 25, "by DFT": 13}, "in_ωB97X-D3(BJ)": {"parts": [{"part": "Fe", "count": 1, "Hirshfeld_charge_e": 0.39, "Hirshfeld_spin": 3.53}, {"part": "Cl", "count": 1, "distances_Å": {"Fe–Cl": 2.108}, "Hirshfeld_charge_e": -0.14, "Hirshfeld_spin": 0.3}, {"part": "CO", "count": 2, "distances_Å": {"Fe–C": 2.166}, "Hirshfeld_charge_e": 0.26, "Hirshfeld_spin": 0.06}, {"part": "CO", "count": 1, "distances_Å": {"Fe–C": 2.167}, "Hirshfeld_charge_e": 0.23, "Hirshfeld_spin": 0.05}], "angles_degrees": {"C–Fe–C": [101, 124], "C–Fe–Cl": [103, 112]}, "zero_point_energy_eV": 0.629, "harmonic_wavenumbers_cm⁻¹": "39 49 55 58 70 218 239 241 255 267 274 280 305 317 468 2328 2334 2344", "atoms_Å": "Fe 0.000 0.000 0.000; Cl -1.564 -1.204 -0.739; C 1.864 -0.342 -1.049; O 2.763 -0.612 -1.650; C -0.698 1.945 0.655; O -1.175 2.902 0.969; C 0.443 -0.926 1.909; O 0.581 -1.484 2.865"}}, {"species": "FeCl(CO)3⁻", "spin": "triplet", "⟨S²⟩_in_ωB97M-V": 2.14, "spins_relaxed": ["singlet", "triplet"], "starts_relaxed": {"by the learned potential": 36, "by DFT": 14}, "in_ωB97X-D3(BJ)": {"parts": [{"part": "Fe", "count": 1, "Hirshfeld_charge_e": -0.07, "Hirshfeld_spin": 2.01}, {"part": "Cl", "count": 1, "distances_Å": {"Fe–Cl": 2.259}, "Hirshfeld_charge_e": -0.43, "Hirshfeld_spin": 0.12}, {"part": "CO", "count": 3, "distances_Å": {"Fe–C": 1.826}, "Hirshfeld_charge_e": -0.16, "Hirshfeld_spin": -0.04}], "angles_degrees": {"C–Fe–C": [98], "C–Fe–Cl": [119]}, "zero_point_energy_eV": 0.668, "harmonic_wavenumbers_cm⁻¹": "59 61 75 78 79 290 317 372 373 446 470 470 546 546 557 1979 1980 2087", "atoms_Å": "Fe 0.000 0.000 0.000; Cl -0.011 -1.993 1.063; C -0.981 1.383 0.679; O -1.589 2.280 1.072; C 1.584 0.883 -0.218; O 2.563 1.471 -0.377; C -0.589 0.092 -1.726; O -0.954 0.196 -2.815"}}], "notes_on_the_results": {"doubts": ["ωB97M-V is 0.55 eV from CCSD(T) for e⁻ + FeCl(CO)3 → Fe(CO)3⁺ + Cl⁻ + e⁻ (and over 0.35 eV for the adiabatic ionisation energy and 4 more thresholds), so the main value is unsure.", "CCSD(T) is unsure, since its triples move it by 1.23 eV for e⁻ + FeCl(CO)3 → FeCl(CO)2⁺ + CO + 2 e⁻ (and over 0.6 eV for the adiabatic ionisation energy and 4 more thresholds).", "The double hybrid lies 0.80 eV outside the other functionals' range for e⁻ + FeCl(CO)3 → FeCl(CO)2⁻ + CO (and over 0.6 eV for 1 more threshold). Either side may be wrong, as where one determinant describes a species badly.", "The methods disagree on the spin of FeCl(CO)3: the quartet is lower in ωB97M-V, by up to 0.09 eV. The relaxed FeCl(CO)3 is taken as the doublet in every method.", "In the reference determinant of CCSD(T), FeCl(CO)3⁻ is a mixture of spins (⟨S²⟩ is 2.64, against 2.00 for a pure triplet), which makes CCSD(T) and B2GP-PLYP-D3(BJ) less sure.", "In the reference determinant of CCSD(T), Fe(CO)3 is a mixture of spins (⟨S²⟩ is 2.20, against 2.00 for a pure triplet), which makes CCSD(T) and B2GP-PLYP-D3(BJ) less sure.", "The methods disagree on the spin of Fe(CO)3⁻: the quartet is lower in B2GP-PLYP-D3(BJ), by up to 0.21 eV. The relaxed Fe(CO)3⁻ is taken as the doublet in every method.", "In the reference determinant of CCSD(T), Fe(CO)3⁻ is a mixture of spins (⟨S²⟩ is 1.29, against 0.75 for a pure doublet), which makes CCSD(T) and B2GP-PLYP-D3(BJ) less sure.", "The methods disagree on the spin of FeCl(CO)2: the doublet is lower in r²SCAN-D4 and B2GP-PLYP-D3(BJ), by up to 0.22 eV. The relaxed FeCl(CO)2 is taken as the quartet in every method.", "In the reference determinant of B2GP-PLYP-D3(BJ), FeCl(CO)2 is a mixture of spins (⟨S²⟩ is 4.12, against 3.75 for a pure quartet), which makes B2GP-PLYP-D3(BJ) less sure.", "In ωB97M-V, FeCl(CO)2⁻ is a mixture of spins (⟨S²⟩ is 2.47, against 2.00 for a pure triplet), and no energy is corrected for that.", "In ωB97M-V, FeCl(CO)3⁻ at the neutral's structure is a mixture of spins (⟨S²⟩ is 0.43, against 0.00 for a pure singlet), and no energy is corrected for that.", "In the reference determinant of B2GP-PLYP-D3(BJ), FeCl(CO)3 at the anion's structure is a mixture of spins (⟨S²⟩ is 1.24, against 0.75 for a pure doublet), which makes B2GP-PLYP-D3(BJ) less sure."]}, "run_times": ["search over shapes, conformers and spins, with the learned potential OrbMol-v2 (8 atoms): 23 s on 4 vCPUs (AMD EPYC).", "ωB97X-D3(BJ) relaxations of a neutral species, with its vibrations, and its single points in four functionals and with spin–orbit coupling, and its ions at that structure, its Hartree–Fock orbitals and its dipole in small fields, in PySCF, 2 runs (7 to 8 atoms): 1,096 to 3,546 s each on 8 vCPUs (AMD EPYC).", "CCSD(T) in a quadruple-zeta basis, in PySCF, 6 runs (8 atoms): 4,323 to 10,090 s each on 32 vCPUs (AMD EPYC, Intel Xeon).", "search over the ions' shapes, conformers and spins, with the learned potential OrbMol-v2, 3 runs (6 to 8 atoms): 39 to 50 s each on 4 vCPUs (AMD EPYC).", "ωB97X-D3(BJ) relaxations of a cation, with its vibrations, and its single points in four functionals and with spin–orbit coupling, in PySCF, 2 runs (7 to 8 atoms): 1,305 to 2,077 s each on 8 vCPUs (AMD EPYC).", "ωB97X-D3(BJ) relaxations of an anion, with its vibrations, and its single points in four functionals and with spin–orbit coupling, in PySCF, 2 runs (7 to 8 atoms): 3,032 to 3,072 s each on 8 vCPUs (AMD EPYC).", "CCSD(T) in a quadruple-zeta basis, in PySCF, 12 runs (6 to 7 atoms): 1,413 to 4,095 s each on 16 vCPUs (AMD EPYC, Intel Xeon).", "ωB97X-D3(BJ) relaxations of a neutral species, with its vibrations, and its single points in four functionals and with spin–orbit coupling, and its ions at that structure, its Hartree–Fock orbitals and its dipole in small fields, in PySCF, 3 runs (1 to 6 atoms): 20 to 1,875 s each on 4 vCPUs (AMD EPYC).", "CCSD(T) in a quadruple-zeta basis, in PySCF, 5 runs (1 to 2 atoms): 6 to 11 s each on 4 vCPUs (AMD EPYC).", "ωB97X-D3(BJ) relaxations of a cation, with its vibrations, and its single points in four functionals and with spin–orbit coupling, in PySCF, 3 runs (1 to 6 atoms): 14 to 1,016 s each on 4 vCPUs (AMD EPYC).", "ωB97X-D3(BJ) relaxations of an anion, with its vibrations, and its single points in four functionals and with spin–orbit coupling, in PySCF, 2 runs (1 to 6 atoms): 13 to 2,266 s each on 4 vCPUs (AMD EPYC).", "ωB97X-D3(BJ) relaxations of an anion, in PySCF (2 atoms): 14 s on 4 vCPUs (AMD EPYC).", "a repeat of two charges' ωB97M-V single points, for the orbital between them, in PySCF (8 atoms): 238 s on 8 vCPUs (Intel Xeon)."]}